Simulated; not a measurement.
{"subject": "Diffusion of Se along the Σ9 (114)[1-10] symmetric tilt boundary of Mo (bcc)", "series": ["Solutes and the host's own atoms diffusing along the Σ9 (114)[1-10] symmetric tilt boundary of Mo (bcc), in which the moving element changes", "Diffusion of Se along grain boundaries of Mo (bcc), in which the boundary changes", "Diffusion of Se along the Σ9 (114)[1-10] symmetric tilt boundary of metals, in which the host changes"], "method": "Plane-wave PAW r²SCAN, at a cutoff of 450 eV, with no spin–orbit coupling, zero-point energy, tunnelling or entropy. The periodic cell has 144 sites and one defect, 8.9 Å from its images. Its size is fixed, as are the atoms at its second boundary, 13.6 Å away. The perfect crystal's cell has 128 sites, and meshes that are about as dense. A learned potential proposed the defect's forms and the hops between them, some of several atoms at once, within about 4.5 Å of the boundary. An optimiser of ours then relaxed on r²SCAN's forces the forms that might be lowest, and the forms and saddles of the lowest routes, aiming at 0.03 eV/Å, on 5 k-points and with a Gaussian smearing of 0.25 eV. Those runs had no spin. It passed by those of the host's hops that the potential, corrected by the case's DFT results, put about 0.3 eV or more under their route's top. Hops in which atoms pass from site to site in a ring round the cell were left out. Each relaxed hop was traced from end to end, in steps that move no atom by more than about 1 Å, so a short one may have no points but its ends and its top. No frequencies were calculated. Each energy is a single point on 24 k-points, with a search for lower electronic states, extrapolated from a smearing of 0.15 eV. There the program solves a few k-points and interpolates to the rest, and the search's trials take a coarser mesh. The other methods are such single points on r²SCAN's deciding structures, on 24 k-points, scaled to their own volume of Mo: PBEsol (300 eV, lengths × 0.9932) and RPBE (300 eV, lengths × 1.008). Lengths, charges and moments are r²SCAN's. A route is a chain of hops that carries Se on without end, at least partly along the named direction, and its migration barrier is its highest point over that defect's lowest form. A guest and its vacancy or extra atom travel together, within about half the cell's width, so routes on which they part are left out. Each activation energy counts from the lowest state in its own cell, so where the boundary binds the mover it can have a higher one than the crystal and still carry more. An activation energy adds the cost of forming that defect from the lowest state of Se in the same cell, with the host's atoms taken from or given to the perfect crystal.", "known_errors": "In random cases without a gap, a second search, twice as hard and on another potential, changed the easiest direction's value by 0.03 eV on average (2% of the mean value), and by over 0.1 eV in 4 of 32, and the other direction's by 0.02 eV on average (1% of the mean value), and by over 0.1 eV in 3 of 32. In tests, mostly of metals' grain boundaries, a new search in a cell of about twice the area changed the easiest direction's value by 0.15 eV on average (8% of the mean value), and by over 0.1 eV in 7 of 12, and the other direction's by 0.13 eV on average (6% of the mean value), and by over 0.1 eV in 3 of 11. One ordered boundary or interface at 0 K isn't a real one, which is more disordered and has many routes.", "lab_check": "This sort missed its lab check, of activation energies in metals. Differences between guests in one metal were off by 0.41 eV, or 148% of their measured size. Differences between metals' self-diffusion were off by 0.50 eV, or 54% of their measured size. Most guests' measurements are of the triple product, which includes segregation, and were compared with the route's top over the guest in the perfect crystal. The median of three of our higher-energy boundaries stood for a polycrystal. Each was taken in its easiest direction, though a real polycrystal needs the harder ones too.", "clean_boundary": {"method": "r²SCAN", "crystal": "bcc", "sigma": 9, "disorientation_deg": 38.94, "energy_J_m2": 2.092, "excess_volume_A": 0.28, "work_of_separation_J_m2": 4.62, "roomiest_hole_radius_A": 2.16, "roomiest_hole_radius_in_the_bulk_A": 1.76, "repeat_in_coincidence_cells": 1, "found_by": "A search of 4,079 trials on interatomic potentials, ranked by the learned PET-MAD, varied the grains' slide, the boundary's number of atoms and its repeat, at the crystal's composition. r²SCAN relaxed the lowest candidates, and this is the lowest of those that ended soundly, or the simplest that ties with it."}, "doubts": ["Some of these results are doubtful; see the notes after them."], "in_the_perfect_crystal": [{"defect": "Se on a site", "searched": {"PET-MAD": {"starts": 5, "forms": 1}, "r²SCAN": {"forms": 1}}, "forms": [{"form": "A", "Se": {"neighbours_A": {"Mo": [2.74, 2.74, 2.74, 2.74, 2.74, 2.74, 2.74, 2.75, 3.17, 3.18, 3.18, 3.18, 3.18, 3.18]}, "next_atom_beyond_those_A": 4.45, "Voronoi_volume_A3": 15.9, "from_the_nearest_Mo_site_A": 0.0, "Bader_charge_e": -0.89}, "over_the_lowest_form_eV": {"r²SCAN": 0.0}}], "lowest_form_over_the_lowest_state_of_Se_here_eV": {"r²SCAN": 0.0, "PBEsol": 0.0, "RPBE": 0.0}}, {"defect": "Se in place of Mo, with one Mo vacancy", "searched": {"PET-MAD": {"starts": 25, "forms": 5, "paths": 14}, "r²SCAN": {"forms": 2, "paths": 2, "further_tops_looked_at": 1}}, "forms": [{"form": "A", "Se": {"neighbours_A": {"Mo": [2.6, 2.61, 2.61, 2.86, 2.86, 2.86, 2.98, 2.98, 2.99]}, "next_atom_beyond_those_A": 3.33, "Voronoi_volume_A3": 18.6, "from_the_nearest_Mo_site_A": 0.59, "Bader_charge_e": -0.83}, "emptiest_Mo_site_before_it_was_emptied": {"neighbours_A": {"Mo": [2.73, 2.73, 2.73, 2.73, 2.73, 2.73, 2.73, 2.73, 3.15, 3.15, 3.15, 3.15, 3.15, 3.15]}, "next_atom_beyond_those_A": 4.46, "Voronoi_volume_A3": 15.6}, "nearest_atom_to_that_site_now_A": 2.14, "Se_to_that_A": 2.14, "over_the_lowest_form_eV": {"r²SCAN": 0.0}}, {"form": "B", "Se": {"neighbours_A": {"Mo": [2.67, 2.67, 2.67, 2.67, 2.82, 2.82, 2.83, 2.83, 3.16, 3.17, 3.17, 3.17, 3.35]}, "next_atom_beyond_those_A": 4.32, "Voronoi_volume_A3": 16.4, "from_the_nearest_Mo_site_A": 0.16, "Bader_charge_e": -0.93}, "emptiest_Mo_site_before_it_was_emptied": {"neighbours_A": {"Mo": [2.73, 2.73, 2.73, 2.73, 2.73, 2.73, 2.73, 2.73, 3.15, 3.15, 3.15, 3.15, 3.15, 3.15]}, "next_atom_beyond_those_A": 4.46, "Voronoi_volume_A3": 15.6}, "nearest_atom_to_that_site_now_A": 2.7, "Se_to_that_A": 2.99, "over_the_lowest_form_eV": {"r²SCAN": 0.43}}], "lowest_form_over_the_lowest_state_of_Se_here_eV": {"r²SCAN": 2.27, "PBEsol": 2.34, "RPBE": 2.07}, "main_hops": [{"hop": 1, "between_forms": ["B", "B"], "atoms_that_move_A": [["Se", 2.83]], "Se_at_the_top": {"neighbours_A": {"Mo": [2.36, 2.36, 2.37, 2.37]}, "next_atom_beyond_those_A": 3.54, "Voronoi_volume_A3": 19.5, "Bader_charge_e": -0.71}, "top_over_its_two_ends_eV": {"r²SCAN": [1.26, 1.26]}, "top_over_the_lowest_form_eV": {"r²SCAN": 1.69}}, {"hop": 2, "between_forms": ["A", "B"], "atoms_that_move_A": [["Mo", 2.75]], "Mo_at_the_top": {"neighbours_A": {"Se": [2.63], "Mo": [2.66, 2.67, 2.67, 2.69, 2.69]}, "next_atom_beyond_those_A": 3.32, "Voronoi_volume_A3": 19.3, "Bader_charge_e": 0.2}, "top_over_its_two_ends_eV": {"r²SCAN": [1.78, 1.35]}, "top_over_the_lowest_form_eV": {"r²SCAN": 1.78}}], "lowest_route_in_any_direction": {"hops_in_a_repeat": 5, "repeat_A": 3.15, "highest_hop": 2, "migration_barrier_eV": {"r²SCAN": 1.78, "PBEsol": 1.61, "RPBE": 1.6}}}, {"defect": "Se as an interstitial, or on a site beside an interstitial Mo atom", "searched": {"PET-MAD": {"starts": 65, "forms": 6, "paths": 187}, "r²SCAN": {"forms": 3, "paths": 2, "further_tops_looked_at": 6}}, "forms": [{"form": "A", "Se": {"neighbours_A": {"Mo": [2.24, 2.3, 2.3, 2.54, 2.55]}, "next_atom_beyond_those_A": 2.97, "Voronoi_volume_A3": 13.7, "from_the_nearest_Mo_site_A": 1.2, "Bader_charge_e": -0.92}, "host_atoms_well_off_their_sites": 1, "over_the_lowest_form_eV": {"r²SCAN": 0.0}}, {"form": "B", "Se": {"neighbours_A": {"Mo": [2.25, 2.27, 2.29, 2.31]}, "next_atom_beyond_those_A": 2.71, "Voronoi_volume_A3": 13.3, "from_the_nearest_Mo_site_A": 1.61, "Bader_charge_e": -0.91}, "over_the_lowest_form_eV": {"r²SCAN": 0.04}}, {"form": "C", "Se": {"neighbours_A": {"Mo": [2.24, 2.24, 2.39, 2.39, 2.39, 2.39]}, "next_atom_beyond_those_A": 3.56, "Voronoi_volume_A3": 12.7, "from_the_nearest_Mo_site_A": 1.58, "Bader_charge_e": -0.98}, "over_the_lowest_form_eV": {"r²SCAN": 0.09}}], "lowest_form_over_the_lowest_state_of_Se_here_eV": {"r²SCAN": 5.29, "PBEsol": 5.38, "RPBE": 4.95}, "main_hops": [{"hop": 1, "between_forms": ["A", "A"], "atoms_that_move_A": [["Se", 1.06]], "Se_at_the_top": {"neighbours_A": {"Mo": [2.24, 2.28, 2.29, 2.37]}, "next_atom_beyond_those_A": 2.65, "Voronoi_volume_A3": 13.5, "Bader_charge_e": -0.91}, "top_over_its_two_ends_eV": {"r²SCAN": [0.05, 0.05]}, "top_over_the_lowest_form_eV": {"r²SCAN": 0.05}}], "lowest_route_in_any_direction": {"hops_in_a_repeat": 6, "repeat_A": 3.15, "highest_hop": 1, "migration_barrier_eV": {"r²SCAN": 0.05, "PBEsol": 0.09, "RPBE": 0.07}}}], "at_the_boundary": [{"defect": "Se on a site", "searched": {"PET-MAD": {"starts": 28, "forms": 14}, "r²SCAN": {"forms": 2}}, "forms": [{"form": "A", "Se": {"height_A": 0.1, "neighbours_A": {"Mo": [2.52, 2.56, 2.59, 2.66, 2.66, 2.66, 2.66, 2.92, 2.96, 3.18, 3.18]}, "next_atom_beyond_those_A": 4.24, "Voronoi_volume_A3": 14.9, "from_the_nearest_Mo_site_A": 0.08, "Bader_charge_e": -1.07}, "over_the_lowest_form_eV": {"r²SCAN": 0.0}}, {"form": "B", "Se": {"height_A": 0.11, "neighbours_A": {"Mo": [2.54, 2.54, 2.59, 2.65, 2.65, 2.67, 2.67, 2.94, 2.95, 3.17, 3.17]}, "next_atom_beyond_those_A": 4.25, "Voronoi_volume_A3": 14.9, "from_the_nearest_Mo_site_A": 0.08, "Bader_charge_e": -1.07}, "over_the_lowest_form_eV": {"r²SCAN": 0.01}}], "lowest_form_over_the_lowest_state_of_Se_here_eV": {"r²SCAN": 0.0, "PBEsol": 0.0, "RPBE": 0.0}}, {"defect": "Se in place of Mo, with one Mo vacancy", "searched": {"PET-MAD": {"starts": 284, "forms": 305, "paths": 1025}, "r²SCAN": {"forms": 24, "paths": 14, "further_tops_looked_at": 40}}, "forms": [{"form": "A", "Se": {"height_A": 0.24, "neighbours_A": {"Mo": [2.52, 2.53, 2.58, 2.6, 2.68, 2.74, 2.8, 3.02, 3.13]}, "next_atom_beyond_those_A": 3.31, "Voronoi_volume_A3": 16.6, "from_the_nearest_Mo_site_A": 0.27, "Bader_charge_e": -1.02}, "emptiest_Mo_site_before_it_was_emptied": {"height_A": 1.47, "neighbours_A": {"Mo": [2.63, 2.64, 2.67, 2.67, 2.68, 2.68, 2.73, 2.85, 3.07, 3.17, 3.17, 3.29, 3.29]}, "next_atom_beyond_those_A": 4.32, "Voronoi_volume_A3": 15.7}, "nearest_atom_to_that_site_now_A": 2.39, "Se_to_that_A": 2.45, "over_the_lowest_form_eV": {"r²SCAN": 0.0}}, {"form": "B", "Se": {"height_A": 0.12, "neighbours_A": {"Mo": [2.52, 2.56, 2.6, 2.64, 2.65, 2.67, 2.67, 2.81, 2.93, 3.19, 3.19]}, "next_atom_beyond_those_A": 4.17, "Voronoi_volume_A3": 14.7, "from_the_nearest_Mo_site_A": 0.13, "Bader_charge_e": -1.04}, "emptiest_Mo_site_before_it_was_emptied": {"height_A": 0.08, "neighbours_A": {"Mo": [2.55, 2.6, 2.64, 2.67, 2.67, 2.67, 2.67, 2.96, 2.97, 3.07, 3.07]}, "next_atom_beyond_those_A": 4.21, "Voronoi_volume_A3": 15.1}, "nearest_atom_to_that_site_now_A": 2.18, "Se_to_that_A": 4.45, "over_the_lowest_form_eV": {"r²SCAN": 0.04}}, {"form": "C", "Se": {"height_A": 0.02, "neighbours_A": {"Mo": [2.51, 2.54, 2.57, 2.62, 2.68, 2.77, 2.77, 2.98, 3.15]}, "next_atom_beyond_those_A": 3.3, "Voronoi_volume_A3": 16.6, "from_the_nearest_Mo_site_A": 0.23, "Bader_charge_e": -1.02}, "emptiest_Mo_site_before_it_was_emptied": {"height_A": 1.26, "neighbours_A": {"Mo": [2.64, 2.64, 2.67, 2.67, 2.67, 2.67, 2.73, 3.07, 3.14, 3.19, 3.19, 3.38, 3.38]}, "next_atom_beyond_those_A": 4.15, "Voronoi_volume_A3": 16.3}, "nearest_atom_to_that_site_now_A": 2.44, "Se_to_that_A": 2.5, "over_the_lowest_form_eV": {"r²SCAN": 0.05}}, {"form": "D", "Se": {"height_A": 1.5, "neighbours_A": {"Mo": [2.52, 2.57, 2.59, 2.63, 2.64, 2.65, 2.65]}, "next_atom_beyond_those_A": 3.01, "Voronoi_volume_A3": 15.8, "from_the_nearest_Mo_site_A": 0.13, "Bader_charge_e": -0.98}, "emptiest_Mo_site_before_it_was_emptied": {"height_A": 1.47, "neighbours_A": {"Mo": [2.63, 2.64, 2.67, 2.67, 2.68, 2.68, 2.73, 2.85, 3.07, 3.17, 3.17, 3.29, 3.29]}, "next_atom_beyond_those_A": 4.32, "Voronoi_volume_A3": 15.7}, "nearest_atom_to_that_site_now_A": 1.55, "Se_to_that_A": 5.12, "host_atoms_well_off_their_sites": 1, "over_the_lowest_form_eV": {"r²SCAN": 0.09}}, {"form": "E", "Se": {"height_A": 1.22, "neighbours_A": {"Mo": [2.57, 2.59, 2.6, 2.63, 2.71, 2.75, 3.02, 3.06, 3.1]}, "next_atom_beyond_those_A": 3.3, "Voronoi_volume_A3": 17.2, "from_the_nearest_Mo_site_A": 0.13, "Bader_charge_e": -0.96}, "emptiest_Mo_site_before_it_was_emptied": {"height_A": 0.08, "neighbours_A": {"Mo": [2.55, 2.6, 2.64, 2.67, 2.67, 2.67, 2.67, 2.96, 2.97, 3.07, 3.07]}, "next_atom_beyond_those_A": 4.21, "Voronoi_volume_A3": 15.1}, "nearest_atom_to_that_site_now_A": 2.25, "Se_to_that_A": 2.54, "over_the_lowest_form_eV": {"r²SCAN": 0.11}}, {"form": "F", "Se": {"height_A": 1.33, "neighbours_A": {"Mo": [2.54, 2.54, 2.58, 2.58, 2.62, 2.62]}, "next_atom_beyond_those_A": 2.97, "Voronoi_volume_A3": 16.3, "from_the_nearest_Mo_site_A": 0.08, "Bader_charge_e": -0.99}, "emptiest_Mo_site_before_it_was_emptied": {"height_A": 1.47, "neighbours_A": {"Mo": [2.63, 2.64, 2.67, 2.67, 2.68, 2.68, 2.73, 2.85, 3.07, 3.17, 3.17, 3.29, 3.29]}, "next_atom_beyond_those_A": 4.32, "Voronoi_volume_A3": 15.7}, "nearest_atom_to_that_site_now_A": 2.25, "Se_to_that_A": 2.8, "over_the_lowest_form_eV": {"r²SCAN": 0.78}}, {"form": "G", "Se": {"height_A": 1.28, "neighbours_A": {"Mo": [2.57, 2.63, 2.65, 2.66, 2.69, 2.69, 2.71]}, "next_atom_beyond_those_A": 3.03, "Voronoi_volume_A3": 16.6, "from_the_nearest_Mo_site_A": 0.07, "Bader_charge_e": -0.97}, "emptiest_Mo_site_before_it_was_emptied": {"height_A": 0.3, "neighbours_A": {"Mo": [2.64, 2.85, 2.89, 2.89, 3.02, 3.07, 3.07, 3.14, 3.21, 3.21, 3.29, 3.29, 3.3, 3.38, 3.38, 3.41]}, "next_atom_beyond_those_A": 3.83, "Voronoi_volume_A3": 19.3}, "nearest_atom_to_that_site_now_A": 2.44, "Se_to_that_A": 3.34, "over_the_lowest_form_eV": {"r²SCAN": 1.13}}, {"form": "H", "Se": {"height_A": 0.11, "neighbours_A": {"Mo": [2.54, 2.63, 2.66, 2.68, 2.79, 3.1, 3.15, 3.2, 3.22]}, "next_atom_beyond_those_A": 3.61, "Voronoi_volume_A3": 19.7, "from_the_nearest_Mo_site_A": 0.73, "Bader_charge_e": -0.79}, "emptiest_Mo_site_before_it_was_emptied": {"height_A": 1.26, "neighbours_A": {"Mo": [2.64, 2.64, 2.67, 2.67, 2.67, 2.67, 2.73, 3.07, 3.14, 3.19, 3.19, 3.38, 3.38]}, "next_atom_beyond_those_A": 4.15, "Voronoi_volume_A3": 16.3}, "nearest_atom_to_that_site_now_A": 2.41, "Se_to_that_A": 2.83, "over_the_lowest_form_eV": {"r²SCAN": 1.26}}], "lowest_form_over_the_lowest_state_of_Se_here_eV": {"r²SCAN": 1.51, "PBEsol": 1.56, "RPBE": 1.43}, "main_hops": [{"hop": 1, "between_forms": ["E", "C"], "atoms_that_move_A": [["Se", 2.37]], "Se_at_the_top": {"height_A": 0.59, "neighbours_A": {"Mo": [2.41, 2.44, 2.54, 2.64]}, "next_atom_beyond_those_A": 2.95, "Voronoi_volume_A3": 18.1, "Bader_charge_e": -0.9}, "top_over_its_two_ends_eV": {"r²SCAN": [0.25, 0.32]}, "top_over_the_lowest_form_eV": {"r²SCAN": 0.37}}, {"hop": 2, "between_forms": ["one that isn't listed", "one that isn't listed"], "atoms_that_move_A": [["Mo", 2.31], ["Mo", 1.05]], "Mo_at_the_top": {"height_A": 0.84, "neighbours_A": {"Mo": [2.4, 2.48, 2.58, 2.72, 2.77, 2.98]}, "next_atom_beyond_those_A": 3.11, "Voronoi_volume_A3": 17.4, "Bader_charge_e": -0.1}, "top_over_the_lowest_form_eV": {"r²SCAN": 1.22}}, {"hop": 3, "between_forms": ["E", "F"], "atoms_that_move_A": [["Mo", 2.18]], "Mo_at_the_top": {"height_A": 0.76, "neighbours_A": {"Se": [2.46], "Mo": [2.52, 2.59, 2.81, 2.82, 3.03]}, "next_atom_beyond_those_A": 3.21, "Voronoi_volume_A3": 18.8, "Bader_charge_e": 0.13}, "top_over_its_two_ends_eV": {"r²SCAN": [1.11, 0.45]}, "top_over_the_lowest_form_eV": {"r²SCAN": 1.22}}, {"hop": 4, "between_forms": ["H", "G"], "atoms_that_move_A": [["Se", 2.78]], "Se_at_the_top": {"height_A": 0.58, "neighbours_A": {"Mo": [2.38, 2.44, 2.63, 2.78, 2.91, 2.93]}, "next_atom_beyond_those_A": 3.1, "Voronoi_volume_A3": 19.4, "Bader_charge_e": -0.86}, "top_over_its_two_ends_eV": {"r²SCAN": [0.29, 0.42]}, "top_over_the_lowest_form_eV": {"r²SCAN": 1.55}}, {"hop": 5, "between_forms": ["E", "G"], "atoms_that_move_A": [["Mo", 2.48]], "Mo_at_the_top": {"height_A": 0.08, "neighbours_A": {"Mo": [2.61, 2.66, 2.67, 2.79, 2.8, 2.96, 3.07], "Se": [2.66]}, "next_atom_beyond_those_A": 3.59, "Voronoi_volume_A3": 20.6, "Bader_charge_e": 0.11}, "top_over_its_two_ends_eV": {"r²SCAN": [1.44, 0.42]}, "top_over_the_lowest_form_eV": {"r²SCAN": 1.55}}], "lowest_route_along_[1-10]": {"hops_in_a_repeat": 10, "repeat_A": {"[1-10]": 4.46, "[22-1]": 0.0}, "highest_hop": 3, "migration_barrier_eV": {"r²SCAN": 1.22, "PBEsol": 1.15, "RPBE": 1.11}}, "lowest_route_along_[22-1]": {"hops_in_a_repeat": 15, "repeat_A": {"[1-10]": 2.23, "[22-1]": 4.73}, "highest_hop": 5, "migration_barrier_eV": {"r²SCAN": 1.55, "PBEsol": 1.72, "RPBE": 1.41}}}, {"defect": "Se as an interstitial, or on a site beside an interstitial Mo atom", "searched": {"PET-MAD": {"starts": 202, "forms": 90, "paths": 1206}, "r²SCAN": {"forms": 20, "paths": 8, "further_tops_looked_at": 88}}, "forms": [{"form": "A", "Se": {"height_A": 0.09, "neighbours_A": {"Mo": [2.44, 2.51, 2.51, 2.51, 2.52, 2.57, 2.66]}, "next_atom_beyond_those_A": 3.3, "Voronoi_volume_A3": 15.2, "from_the_nearest_Mo_site_A": 1.48, "Bader_charge_e": -0.95}, "host_atoms_well_off_their_sites": 1, "over_the_lowest_form_eV": {"r²SCAN": 0.0}}, {"form": "B", "Se": {"height_A": 0.11, "neighbours_A": {"Mo": [2.43, 2.5, 2.51, 2.52, 2.52, 2.57, 2.66]}, "next_atom_beyond_those_A": 3.31, "Voronoi_volume_A3": 15.1, "from_the_nearest_Mo_site_A": 1.48, "Bader_charge_e": -0.95}, "host_atoms_well_off_their_sites": 1, "over_the_lowest_form_eV": {"r²SCAN": 0.01}}, {"form": "C", "Se": {"height_A": 0.09, "neighbours_A": {"Mo": [2.43, 2.51, 2.51, 2.52, 2.52, 2.56, 2.65]}, "next_atom_beyond_those_A": 3.32, "Voronoi_volume_A3": 15.1, "from_the_nearest_Mo_site_A": 1.48, "Bader_charge_e": -0.95}, "host_atoms_well_off_their_sites": 1, "over_the_lowest_form_eV": {"r²SCAN": 0.02}}, {"form": "D", "Se": {"height_A": 1.36, "neighbours_A": {"Mo": [2.3, 2.4, 2.42, 2.63, 2.7, 2.71, 2.77, 2.78]}, "next_atom_beyond_those_A": 3.18, "Voronoi_volume_A3": 14.6, "from_the_nearest_Mo_site_A": 1.12, "Bader_charge_e": -0.94}, "Mo_atom_farthest_off_a_site": {"height_A": 0.86, "neighbours_A": {"Se": [2.3], "Mo": [2.5, 2.58, 2.66, 2.7, 2.85, 2.86]}, "next_atom_beyond_those_A": 3.0, "Voronoi_volume_A3": 15.7, "from_the_nearest_Mo_site_A": 1.19}, "Se_to_that_A": 2.3, "host_atoms_well_off_their_sites": 1, "over_the_lowest_form_eV": {"r²SCAN": 1.3}}, {"form": "E", "Se": {"height_A": 0.1, "neighbours_A": {"Mo": [2.54, 2.57, 2.72, 2.72, 2.72, 2.73, 2.75, 2.75, 2.96, 2.99, 3.1, 3.1]}, "next_atom_beyond_those_A": 4.3, "Voronoi_volume_A3": 15.1, "from_the_nearest_Mo_site_A": 0.02, "Bader_charge_e": -0.97}, "Mo_atom_farthest_off_a_site": {"height_A": 0.06, "neighbours_A": {"Mo": [2.37, 2.54, 2.57, 2.63, 2.68, 2.74], "Se": [2.73]}, "next_atom_beyond_those_A": 3.24, "Voronoi_volume_A3": 15.9, "from_the_nearest_Mo_site_A": 1.22}, "Se_to_that_A": 2.73, "host_atoms_well_off_their_sites": 2, "over_the_lowest_form_eV": {"r²SCAN": 1.94}}], "lowest_form_over_the_lowest_state_of_Se_here_eV": {"r²SCAN": 0.17, "PBEsol": 0.23, "RPBE": 0.1}, "main_hops": [{"hop": 1, "between_forms": ["B", "D"], "atoms_that_move_A": [["Se", 1.68], ["Mo", 1.25]], "Se_at_the_top": {"height_A": 0.96, "neighbours_A": {"Mo": [2.29, 2.33, 2.47, 2.54, 2.57]}, "next_atom_beyond_those_A": 2.84, "Voronoi_volume_A3": 15.1, "Bader_charge_e": -0.89}, "top_over_its_two_ends_eV": {"r²SCAN": [1.58, 0.29]}, "top_over_the_lowest_form_eV": {"r²SCAN": 1.59}}, {"hop": 2, "between_forms": ["E", "C"], "atoms_that_move_A": [["Mo", 2.74], ["Se", 2.55], ["Mo", 1.2], ["Mo", 1.0]], "Se_at_the_top": {"height_A": 0.11, "neighbours_A": {"Mo": [2.38, 2.43, 2.56, 2.58, 2.66, 2.73]}, "next_atom_beyond_those_A": 3.08, "Voronoi_volume_A3": 16.1, "Bader_charge_e": -0.95}, "top_over_its_two_ends_eV": {"r²SCAN": [1.07, 2.99]}, "top_over_the_lowest_form_eV": {"r²SCAN": 3.01}}], "lowest_route_along_[1-10]": {"hops_in_a_repeat": 4, "repeat_A": {"[1-10]": 4.46, "[22-1]": 0.0}, "highest_hop": 1, "migration_barrier_eV": {"r²SCAN": 1.59, "PBEsol": 1.53, "RPBE": 1.48}}, "lowest_route_along_[22-1]": {"hops_in_a_repeat": 6, "repeat_A": {"[1-10]": 2.23, "[22-1]": 4.73}, "highest_hop": 2, "migration_barrier_eV": {"r²SCAN": 3.01, "PBEsol": 2.95, "RPBE": 2.82}}}], "result": {"in the perfect crystal": {"carried_in_r²SCAN_by": "Se in place of Mo, with one Mo vacancy", "activation_energy_eV": {"r²SCAN": 4.05, "PBEsol": 3.95, "RPBE": 3.67}}, "along [1-10]": {"carried_in_r²SCAN_by": "Se as an interstitial, or on a site beside an interstitial Mo atom", "activation_energy_eV": {"r²SCAN": 1.76, "PBEsol": 1.77, "RPBE": 1.59}}, "along [22-1]": {"carried_in_r²SCAN_by": "Se in place of Mo, with one Mo vacancy", "activation_energy_eV": {"r²SCAN": 3.07, "PBEsol": 3.18, "RPBE": 2.84}}, "segregation_energy_eV_negative_if_bound": {"r²SCAN": -1.84, "PBEsol": -1.64, "RPBE": -1.59}, "easiest_top_over_the_lowest_state_in_the_perfect_crystal_eV": {"r²SCAN": -0.08, "PBEsol": 0.13, "RPBE": 0.0}, "easiest_direction_less_the_perfect_crystal_eV": {"r²SCAN": -2.29, "PBEsol": -2.18, "RPBE": -2.08}, "agreement": "The methods agree on the sign. In r²SCAN, PBEsol and RPBE the activation energy is lower along the boundary. They span 0.21 eV, or 9% of the largest.", "with_the_segregation_energy_counted": {"about": "That difference plus the segregation energy is the change in the activation energy of the flux of Se, while it's dilute and in equilibrium with the perfect crystal. A strongly bound one soon fills its sites, and then gains less.", "easiest_direction_less_the_perfect_crystal_eV": {"r²SCAN": -4.13, "PBEsol": -3.82, "RPBE": -3.67}, "agreement": "The methods agree on the sign. In r²SCAN, PBEsol and RPBE that flux has a lower activation energy along the boundary. They span 0.46 eV, or 11% of the largest."}, "log10_rates": {"about": "The common logarithm of (kT/h) exp(−E/kT), per second, with that activation energy as E. The prefactor is assumed, and entropies and correlation are left out, so it may be off by a few powers of ten.", "at_100_C": {"easiest direction": {"r²SCAN": -10.9, "PBEsol": -11.0, "RPBE": -8.6, "spread": 2.4}, "perfect crystal": {"r²SCAN": -41.8, "PBEsol": -40.5, "RPBE": -36.7, "spread": 5.1}}, "at_400_C": {"easiest direction": {"r²SCAN": -0.0, "PBEsol": -0.1, "RPBE": 1.2, "spread": 1.3}, "perfect crystal": {"r²SCAN": -17.2, "PBEsol": -16.4, "RPBE": -14.3, "spread": 2.9}}}}, "structures": {"of": "Se as an interstitial, or on a site beside an interstitial Mo atom, at the boundary, relaxed in r²SCAN", "cell_A": [[8.9117, 0.0, 0.0], [0.0, 9.4523, 0.0], [0.0, 0.0, 27.2938]], "boundary_at_z_A": 13.65, "symbols": "Mo Mo Mo Mo Mo Mo Mo Mo Mo Mo Mo Mo Mo Mo Mo Mo Mo Mo Mo Mo Mo Mo Mo Mo Mo Mo Mo Mo Mo Mo Mo Mo Mo Mo Mo Mo Mo Mo Mo Mo Mo Mo Mo Mo Mo Mo Mo Mo Mo Mo Mo Mo Mo Mo Mo Mo Mo Mo Mo Mo Mo Mo Mo Mo Mo Mo Mo Mo Mo Mo Mo Mo Mo Mo Mo Mo Mo Mo Mo Mo Mo Mo Mo Mo Mo Mo Mo Mo Mo Mo Mo Mo Mo Mo Mo Mo Mo Mo Mo Mo Mo Mo Mo Mo Mo Mo Mo Mo Mo Mo Mo Mo Mo Mo Mo Mo Mo Mo Mo Mo Mo Mo Mo Mo Mo Mo Mo Mo Mo Mo Mo Mo Mo Mo Mo Mo Mo Mo Mo Mo Mo Mo Mo Mo Se", "lowest_form_A": [[1.11, 3.7, 0.08], [1.11, 1.07, 0.3], [-1.11, 3.19, 1.47], [3.34, 0.53, 25.36], [-1.11, 3.08, 26.03], [5.57, 3.7, 0.08], [5.57, 1.07, 0.3], [3.34, 3.19, 1.47], [7.8, 0.53, 25.36], [3.34, 3.08, 26.03], [3.34, 8.43, 0.08], [3.34, 5.8, 0.3], [1.11, 7.92, 1.47], [5.57, 5.26, 25.36], [1.11, 7.8, 26.03], [7.8, 8.43, 0.08], [7.8, 5.8, 0.3], [5.57, 7.92, 1.47], [10.03, 5.26, 25.36], [5.57, 7.8, 26.03], [3.34, 0.62, 2.08], [1.12, 2.65, 2.85], [1.12, 0.05, 3.54], [3.34, 2.12, 4.33], [1.12, 4.24, 5.02], [1.12, 1.61, 5.79], [-1.11, 3.72, 6.49], [3.34, 1.07, 7.28], [1.12, 3.19, 7.98], [1.12, 0.56, 8.76], [-1.11, 2.65, 9.44], [3.34, -0.0, 10.23], [1.13, 2.13, 10.94], [-1.17, 4.21, 11.54], [3.37, 1.55, 12.33], [1.09, 1.08, 13.72], [2.1, 3.65, 13.73], [3.36, 1.51, 15.16], [-1.18, 4.16, 15.94], [1.12, 2.08, 16.54], [1.12, 4.68, 17.26], [-1.12, 2.58, 18.06], [1.11, 0.48, 18.71], [1.11, 3.1, 19.5], [3.34, 0.99, 20.21], [-1.12, 3.64, 21.0], [1.11, 1.52, 21.7], [1.11, 4.14, 22.45], [3.34, 2.02, 23.17], [-1.11, 4.68, 23.95], [1.12, 2.56, 24.66], [7.8, 0.62, 2.08], [5.57, 2.66, 2.85], [5.57, 0.05, 3.54], [7.8, 2.12, 4.33], [5.57, 4.24, 5.02], [5.57, 1.61, 5.78], [3.34, 3.72, 6.5], [7.8, 1.07, 7.28], [5.57, 3.18, 7.97], [5.57, 0.55, 8.73], [3.35, 2.66, 9.45], [7.8, -0.02, 10.21], [5.56, 2.12, 10.92], [3.43, 4.22, 11.61], [7.71, 1.48, 12.29], [5.54, 0.99, 13.72], [5.3, 3.62, 13.83], [7.71, 1.47, 15.19], [3.41, 4.17, 15.87], [5.55, 2.07, 16.56], [5.57, 4.69, 17.27], [3.34, 2.59, 18.05], [5.56, 0.47, 18.74], [5.57, 3.1, 19.51], [7.8, 0.99, 20.21], [3.34, 3.63, 21.0], [5.57, 1.52, 21.7], [5.57, 4.14, 22.46], [7.8, 2.02, 23.17], [3.34, 4.68, 23.95], [5.57, 2.56, 24.66], [5.57, 5.35, 2.07], [3.34, 7.38, 2.84], [3.34, 4.78, 3.54], [5.57, 6.85, 4.32], [3.34, 8.97, 5.03], [3.34, 6.34, 5.78], [1.12, 8.44, 6.5], [5.57, 5.8, 7.28], [3.34, 7.91, 7.99], [3.34, 5.29, 8.72], [1.12, 7.4, 9.46], [5.58, 4.76, 10.22], [3.35, 6.88, 10.96], [1.11, 8.9, 11.74], [5.62, 6.38, 12.35], [3.4, 5.88, 13.73], [3.32, 8.45, 13.98], [5.6, 6.31, 15.14], [1.1, 8.84, 15.72], [3.34, 6.81, 16.55], [3.33, 9.38, 17.25], [1.11, 7.32, 18.03], [3.33, 5.21, 18.77], [3.33, 7.83, 19.5], [5.56, 5.72, 20.21], [1.11, 8.36, 21.0], [3.34, 6.25, 21.71], [3.34, 8.87, 22.45], [5.57, 6.75, 23.17], [1.11, 9.41, 23.95], [3.34, 7.28, 24.66], [10.03, 5.35, 2.07], [7.8, 7.38, 2.84], [7.8, 4.78, 3.54], [10.03, 6.85, 4.33], [7.8, 8.97, 5.02], [7.8, 6.34, 5.78], [5.57, 8.44, 6.49], [10.03, 5.8, 7.29], [7.81, 7.91, 7.98], [7.8, 5.29, 8.72], [5.58, 7.4, 9.45], [10.04, 4.75, 10.24], [7.81, 6.88, 10.96], [5.57, 8.88, 11.66], [10.03, 6.37, 12.36], [7.76, 5.76, 13.75], [7.79, 8.36, 13.96], [10.03, 6.3, 15.14], [5.56, 8.83, 15.8], [7.8, 6.8, 16.56], [7.79, 9.38, 17.26], [5.57, 7.33, 18.04], [7.8, 5.21, 18.78], [7.8, 7.83, 19.5], [10.03, 5.72, 20.21], [5.57, 8.36, 21.0], [7.8, 6.25, 21.71], [7.8, 8.87, 22.45], [10.02, 6.75, 23.16], [5.57, 9.41, 23.95], [7.8, 7.28, 24.67], [-0.32, 3.33, 13.73]], "top_of_the_easiest_route_A": [[1.11, 3.7, 0.08], [1.11, 1.07, 0.3], [-1.11, 3.19, 1.47], [3.34, 0.53, 25.36], [-1.11, 3.08, 26.03], [5.57, 3.7, 0.08], [5.57, 1.07, 0.3], [3.34, 3.19, 1.47], [7.8, 0.53, 25.36], [3.34, 3.08, 26.03], [3.34, 8.43, 0.08], [3.34, 5.8, 0.3], [1.11, 7.92, 1.47], [5.57, 5.26, 25.36], [1.11, 7.8, 26.03], [7.8, 8.43, 0.08], [7.8, 5.8, 0.3], [5.57, 7.92, 1.47], [10.03, 5.26, 25.36], [5.57, 7.8, 26.03], [3.36, 0.62, 2.07], [1.14, 2.66, 2.84], [1.14, 0.06, 3.54], [3.38, 2.12, 4.32], [1.16, 4.25, 5.01], [1.17, 1.61, 5.78], [-1.05, 3.72, 6.49], [3.41, 1.07, 7.27], [1.19, 3.19, 7.96], [1.19, 0.55, 8.74], [-1.02, 2.67, 9.44], [3.43, 0.01, 10.23], [1.22, 2.12, 10.87], [-1.03, 4.19, 11.62], [3.44, 1.58, 12.31], [1.16, 1.06, 13.73], [1.57, 3.81, 12.89], [3.34, 1.59, 15.11], [-1.42, 4.2, 16.05], [1.04, 2.0, 16.62], [1.05, 4.68, 17.29], [-1.22, 2.57, 18.1], [1.06, 0.45, 18.75], [1.05, 3.09, 19.52], [3.28, 0.98, 20.2], [-1.16, 3.63, 21.02], [1.07, 1.51, 21.7], [1.08, 4.14, 22.46], [3.31, 2.02, 23.17], [-1.13, 4.68, 23.96], [1.1, 2.55, 24.66], [7.82, 0.62, 2.08], [5.59, 2.65, 2.84], [5.6, 0.06, 3.54], [7.84, 2.12, 4.33], [5.62, 4.25, 5.02], [5.63, 1.61, 5.78], [3.4, 3.72, 6.48], [7.87, 1.07, 7.28], [5.65, 3.19, 7.97], [5.65, 0.55, 8.75], [3.44, 2.66, 9.41], [7.88, 0.02, 10.27], [5.68, 2.12, 10.93], [3.59, 4.22, 11.56], [7.86, 1.63, 12.36], [5.57, 1.03, 13.72], [5.58, 3.66, 13.42], [7.63, 1.34, 15.21], [3.27, 4.13, 15.83], [5.47, 2.06, 16.56], [5.4, 4.69, 17.32], [3.26, 2.59, 18.04], [5.49, 0.46, 18.74], [5.5, 3.09, 19.52], [7.74, 0.98, 20.22], [3.29, 3.63, 21.01], [5.52, 1.51, 21.71], [5.54, 4.14, 22.46], [7.77, 2.02, 23.17], [3.33, 4.68, 23.96], [5.56, 2.55, 24.66], [5.58, 5.35, 2.07], [3.36, 7.38, 2.85], [3.37, 4.78, 3.54], [5.61, 6.85, 4.32], [3.39, 8.97, 5.02], [3.4, 6.34, 5.78], [1.18, 8.45, 6.49], [5.64, 5.81, 7.27], [3.42, 7.92, 7.99], [3.43, 5.3, 8.72], [1.2, 7.41, 9.44], [5.69, 4.76, 10.21], [3.44, 6.9, 10.95], [1.19, 8.92, 11.74], [5.69, 6.34, 12.38], [3.41, 5.76, 13.75], [3.29, 8.38, 13.89], [5.55, 6.28, 15.13], [1.06, 8.81, 15.72], [3.27, 6.8, 16.52], [3.27, 9.38, 17.22], [1.04, 7.31, 18.03], [3.26, 5.2, 18.77], [3.28, 7.82, 19.49], [5.51, 5.72, 20.23], [1.06, 8.35, 21.0], [3.3, 6.24, 21.71], [3.31, 8.87, 22.45], [5.54, 6.75, 23.17], [1.1, 9.4, 23.96], [3.33, 7.28, 24.67], [10.04, 5.35, 2.07], [7.82, 7.38, 2.85], [7.83, 4.78, 3.54], [10.06, 6.85, 4.32], [7.84, 8.97, 5.03], [7.85, 6.34, 5.78], [5.63, 8.45, 6.5], [10.1, 5.82, 7.25], [7.87, 7.92, 7.99], [7.88, 5.29, 8.73], [5.66, 7.4, 9.47], [10.13, 4.78, 10.15], [7.9, 6.88, 10.95], [5.66, 8.89, 11.71], [10.13, 6.4, 12.33], [7.85, 5.68, 13.74], [7.86, 8.32, 13.58], [10.0, 6.26, 15.14], [5.48, 8.82, 15.77], [7.72, 6.81, 16.54], [7.72, 9.35, 17.28], [5.49, 7.33, 18.03], [7.72, 5.22, 18.8], [7.74, 7.82, 19.51], [9.97, 5.71, 20.22], [5.52, 8.35, 21.0], [7.76, 6.25, 21.72], [7.76, 8.87, 22.46], [10.0, 6.75, 23.17], [5.55, 9.41, 23.96], [7.79, 7.28, 24.67], [0.16, 3.26, 14.61]]}, "notes_on_the_results": {"doubts": ["For Se as an interstitial, or on a site beside an interstitial Mo atom, at the boundary: its highest hop along [22-1] moves 4 atoms at once, by 7.5 Å in all, in a cell only 8.9 Å wide, so its barrier may depend on that width."]}, "run_times": ["search for forms and paths on the learned potential PET-MAD, 34 runs (127 to 145 atoms): 2 to 3,673 s each on 8 vCPUs (AMD EPYC 9755).", "search for forms and paths on the learned potential PET-MAD, 2 runs (143 to 145 atoms): 3,953 to 8,026 s each on 16 vCPUs (AMD EPYC 9755, Intel Xeon 6975P-C).", "force constants on the learned potential PET-MAD, from which DFT's optimiser starts, 27 runs (143 to 145 atoms): 38 to 248 s each on 8 vCPUs (AMD EPYC 9755).", "r²SCAN relaxations of forms, paths and saddles in the DFT code, 34 runs (143 to 145 atoms): 17 to 271 s each on one H100.", "r²SCAN single point, with a search for lower electronic states, in the DFT code, 31 runs (127 to 145 atoms): 33 to 56 s each on one H100.", "PBEsol stresses of the perfect crystal, for its lattice, in the DFT code (1 atoms): 5 s on 16 vCPUs (AMD EPYC).", "PBEsol single point, with a search for lower electronic states, in the DFT code, 18 runs (127 to 145 atoms): 21 to 35 s each on one H100.", "RPBE stresses of the perfect crystal, for its lattice, in the DFT code (1 atoms): 4 s on 16 vCPUs (AMD EPYC).", "RPBE single point, with a search for lower electronic states, in the DFT code, 18 runs (127 to 145 atoms): 14 to 38 s each on one H100.", "r²SCAN single point, with a search for lower electronic states, in the DFT code (144 atoms): 53 s on one H200.", "PBEsol single point, with a search for lower electronic states, in the DFT code (144 atoms): 33 s on one H200.", "RPBE single point, with a search for lower electronic states, in the DFT code (144 atoms): 27 s on one H200.", "r²SCAN relaxations of forms, paths and saddles in the DFT code, 13 runs (127 to 129 atoms): 393 to 6,369 s each on 8 vCPUs (AMD EPYC 9755).", "r²SCAN single point, with a search for lower electronic states, in the DFT code (128 atoms): 265 s on 16 vCPUs (AMD EPYC).", "PBEsol single point, with a search for lower electronic states, in the DFT code (128 atoms): 143 s on 16 vCPUs (AMD EPYC).", "RPBE single point, with a search for lower electronic states, in the DFT code (128 atoms): 108 s on 16 vCPUs (AMD EPYC)."]}